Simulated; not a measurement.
{"series": "Capture at the (0/-1) level of interstitials in diamond", "what_changes": "the atom that is put in", "about": "These values are gathered from the members' own records, and the series may have further members that aren't given here. A pair of members is compared in the methods that have both. The methods disagree on it if two put it in opposite orders, each by more than any stated margin, and it's otherwise too close to tell if one is within that margin. Signs are counted likewise. A percentage is null where the mean size is within the margin. Agreement between methods doesn't show that they're right.", "quantities": [{"quantity": "the level above the valence band, in eV", "methods_and_checks": ["DFT, in supercells of 120 to 224 sites, with the screened hybrid HSE06, r²SCAN with 1/ε∞ of exact exchange (DD-r²SCAN), the middle-range hybrid HISS and plain r²SCAN. Each has its own band edges and its own curves, along the line between the two charges' minima. A small v is a vacancy. HSE06's levels passed their lab check, missing 55 measured ones, mostly in Si, Ge and GaN, by 0.13 eV on average (10% of the gap), while HISS's and r²SCAN's failed it. HSE06's differences within a host missed by 0.14 eV, nearly their own mean size, its only three in oxides were about 0.4 eV too shallow, and no gate oxide or silicon nitride was checked."], "members": [{"member": "H_i", "HSE06": 3.93, "DD-r²SCAN": 4.12, "HISS": 4.45, "r²SCAN": 3.36}, {"member": "C_i", "note": "Its own record has further notes.", "HSE06": 4.21, "DD-r²SCAN": 4.48, "HISS": 4.8, "r²SCAN": 3.69}, {"member": "N_i", "HSE06": 4.02, "DD-r²SCAN": 4.27, "HISS": 4.59, "r²SCAN": 3.5}], "agreement": {"margin": 0.03, "all methods": {"on_each_member's_sign": {"agree": 3, "disagree": 0}, "on_each_pair's_order": {"agree": 3, "disagree": 0}}, "DD-r²SCAN against HSE06": {"on_each_member's_sign": {"agree": 3, "disagree": 0}, "on_each_pair's_order": {"agree": 3, "disagree": 0}, "mean_difference": 0.237, "mean_absolute_difference_as_percent_of_the_mean_size": 5.8, "mean_absolute_difference_in_changes_between_members_as_percent_of_their_mean_size": 28.6}, "HISS against HSE06": {"on_each_member's_sign": {"agree": 3, "disagree": 0}, "on_each_pair's_order": {"agree": 3, "disagree": 0}, "mean_difference": 0.56, "mean_absolute_difference_as_percent_of_the_mean_size": 13.8, "mean_absolute_difference_in_changes_between_members_as_percent_of_their_mean_size": 25.0}, "r²SCAN against HSE06": {"on_each_member's_sign": {"agree": 3, "disagree": 0}, "on_each_pair's_order": {"agree": 3, "disagree": 0}, "mean_difference": -0.537, "mean_absolute_difference_as_percent_of_the_mean_size": 13.2, "mean_absolute_difference_in_changes_between_members_as_percent_of_their_mean_size": 17.9}}}, {"quantity": "the mean of the two charges' relaxation energies, in eV", "methods_and_checks": ["DFT, in supercells of 120 to 224 sites, with the screened hybrid HSE06, r²SCAN with 1/ε∞ of exact exchange (DD-r²SCAN), the middle-range hybrid HISS and plain r²SCAN. Each has its own band edges and its own curves, along the line between the two charges' minima. A small v is a vacancy. These missed their lab check: 20 in HSE06, mostly in GaN, were too large by 0.17 eV on average (53% of their mean), as an offset and not a factor, though changes within a host were good to 28%."], "members": [{"member": "H_i", "HSE06": 0.12, "DD-r²SCAN": 0.12, "HISS": 0.13, "r²SCAN": 0.1}, {"member": "C_i", "note": "Its own record has further notes.", "HSE06": 0.09, "DD-r²SCAN": 0.06, "HISS": 0.06, "r²SCAN": 0.06}, {"member": "N_i", "HSE06": 0.06, "DD-r²SCAN": 0.06, "HISS": 0.06, "r²SCAN": 0.06}], "agreement": {"margin": 0.03, "all methods": {"on_each_member's_sign": {"agree": 3, "disagree": 0}, "on_each_pair's_order": {"agree": 1, "disagree": 0, "too_close_to_tell": 2}}, "DD-r²SCAN against HSE06": {"on_each_member's_sign": {"agree": 3, "disagree": 0}, "on_each_pair's_order": {"agree": 1, "disagree": 0, "too_close_to_tell": 2}, "mean_difference": -0.01, "mean_absolute_difference_as_percent_of_the_mean_size": 11.1, "mean_absolute_difference_in_changes_between_members_as_percent_of_their_mean_size": 50.0}, "HISS against HSE06": {"on_each_member's_sign": {"agree": 3, "disagree": 0}, "on_each_pair's_order": {"agree": 1, "disagree": 0, "too_close_to_tell": 2}, "mean_difference": -0.00667, "mean_absolute_difference_as_percent_of_the_mean_size": 14.8, "mean_absolute_difference_in_changes_between_members_as_percent_of_their_mean_size": 66.7}, "r²SCAN against HSE06": {"on_each_member's_sign": {"agree": 3, "disagree": 0}, "on_each_pair's_order": {"agree": 1, "disagree": 0, "too_close_to_tell": 2}, "mean_difference": -0.0167, "mean_absolute_difference_as_percent_of_the_mean_size": 18.5, "mean_absolute_difference_in_changes_between_members_as_percent_of_their_mean_size": 50.0}}}, {"quantity": "the classical barrier to capturing an electron, in eV, where the level is in the gap and the curves give one under 2.5", "methods_and_checks": ["DFT, in supercells of 120 to 224 sites, with the screened hybrid HSE06, r²SCAN with 1/ε∞ of exact exchange (DD-r²SCAN), the middle-range hybrid HISS and plain r²SCAN. Each has its own band edges and its own curves, along the line between the two charges' minima. A small v is a vacancy. These missed their lab check: half of 16 in HSE06 were 0.12 to 2.3 eV where the measured activation energy is under 0.09, so a high one doesn't show that the real capture is slow."], "members": [{"member": "H_i"}, {"member": "C_i", "note": "Its own record has further notes. HSE06's is not found, as the level stops moving."}, {"member": "N_i", "note": "HSE06's is over 2.5."}]}]}